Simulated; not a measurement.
{"formula": "YAgTe2", "space_group": "P3m1", "property": "refractive index and optical absorption", "method": {"name": "r²SCAN+rVV10 by independent particles, moved to HSE06's gap, without excitons, local fields, phonons or spin–orbit coupling", "program": "dft", "known_error": "In our tests on 54 crystals with direct gaps over 1.2 eV, it missed the refractive index measured below the gap by 3% on average, while Abbe numbers were about a quarter too high, and absorption near the edge was often only half the measured."}, "notes": ["If p, d or f levels of Te form a band edge, spin–orbit coupling mixes them, which can brighten a weak or forbidden transition, though not one that parity forbids.", "The onsets share the error of HSE06's gap. In our tests on 80 compounds of Cu or Ag, HSE06 missed the measured gap by 0.35 eV on average, and was usually too narrow.", "Coordinates of k are in the reciprocal axes of the conventional cell.", "The remaining notes are on the crystal's structure and ground state.", "r²SCAN+rVV10 puts Cu's and Ag's filled d levels too high, so such a compound's gap is typically 0.6 to 1.1 eV too narrow, and can close.", "With spin–orbit coupling a gap in r²SCAN+rVV10 is usually too narrow, so it needn't be nearer the real one than the gap without."], "caution": "Some of these results are doubtful; see the notes after them.", "values": {"refractive_index_at_long_wavelengths": 2.89, "electronic_permittivity": 8.37, "refractive_index_at_589_nm": 3.42, "refractive_index_at_589_nm_by_polarisation": {"across c": 3.44, "along c": 3.39}, "birefringence_at_long_wavelengths": 0.042, "birefringence_at_589_nm": 0.054, "abbe_number": null, "onset_of_direct_absorption_at_1_per_μm_eV": 2.43, "onset_above_band_gap_eV": 0.71, "onset_of_direct_absorption_at_10_per_μm_eV": 2.54, "direct_absorption_at_589_nm_per_μm": 0, "efficiency_of_an_ideal_solar_cell_0.5_μm_thick_by_direct_absorption_percent": 9.1}, "structure": {"cell": {"a": 4.459, "c": 7.276}, "sites": [["Ag", "1a", 0, 0, 0], ["Y", "1b", "1/3", "2/3", 0.4011], ["Te", "1a", 0, 0, 0.6241], ["Te", "1c", "2/3", "1/3", 0.1536]], "relaxed_in": "r²SCAN+rVV10", "starting_structure": "a calculated one from the Alexandria database"}, "ground_state": {"method": "r²SCAN+rVV10", "program": "dft", "energy_above_hull_meV_per_atom": 31, "magnetic_order": "none"}, "notes_on_the_results": {"notes": ["Every transition is moved up by 0.45 eV, which makes the least direct gap 2.41 eV, as in HSE06. The band gap in HSE06 is 1.72 eV, and without phonons nothing is absorbed between the two.", "The transition across r²SCAN+rVV10's least direct gap, at a point near k = (0.16, 0, 0.06), is weak: its Kane energy 2|p|²/m is 0.55 eV, as a mean over polarisations (0.10 across c and 1.4 along c). The first transition at that point whose mean Kane energy is 1 eV or more lies 0.31 eV higher.", "The polarisations' onsets lie close together: their spread, from where one reaches 1 per μm to where all do, is 0.05 eV.", "Up to 9 eV, the mean ε₂, smoothed by 0.1 eV, has peaks of 12 at 2.9 eV, 12 at 4.6 eV and 6.8 at 6.4 eV.", "The mean index rises by 1.0558 from 656 to 486 nm, for an Abbe number of 2.3, which doesn't count, since the crystal absorbs at or near those wavelengths.", "Sunlight (AM1.5G) offers 22.0 mA/cm² above the band gap of 1.72 eV, of which a film 500 nm thick on a mirror, with no reflection at its front, absorbs 7.1 by direct transitions. With only the radiative loss of a perfect absorber with that gap, a film's efficiency would be 9.1%. With so indirect a gap a real film also absorbs with a phonon's help, as silicon does, and could be far more efficient.", "Spin–orbit coupling, which is left out, narrows the least direct gap by 0.19 eV, and may move the onsets by as much.", "The remaining notes are on the crystal's structure and ground state.", "Another structure of this formula, one from the Materials Project in space group P-42_1m, lies 29 meV per atom below the crystal."]}, "run_times": {"this_property": ["HSE06 single point with band energies (4 atoms, 144 k-points, bands at 1 k-point): 22 s on 16 vCPUs (AMD EPYC).", "r²SCAN+rVV10 single point with independent-particle optics (4 atoms, 196 k-points, 59 bands, k·p interpolation between the k-points): 33 s on 4 vCPUs (AMD EPYC).", "r²SCAN+rVV10 single point with independent-particle optics (4 atoms, 196 k-points, 1 k-point for the optics, 14 empty bands): 13 s on 4 vCPUs (AMD EPYC).", "Together these used 8.9 vCPU-minutes."]}}